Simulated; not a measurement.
{"material": "amorphous SiO₂/largely crystalline HfO₂ with an oxide layer of 75% Lu and 25% Ca", "family": "dipole layers between amorphous silica and largely crystalline hafnia", "design": {"dopant": "Ca", "codopant": "Lu", "share": 75}, "added_cations_1e14_per_cm2": {"Ca": 1.81, "Lu": 5.44}, "method": "Learned potentials made this structure. NEP89 quenched the two films, and PET-MAD relaxed them, and then, with every mass set to 25 u, melted the middle of the stack at 5000 K, held it at 3200 K for 4.5 ps, cooled it to 1400 K in 9 ps and then to 100 K, and relaxed it. r²SCAN at 500 eV (PAW, Γ point, dipole correction) then relaxed it for up to 12 steps, towards 0.12 eV/Å. Atoms tagged 0 stayed where the potentials put them, and those tagged 2 moved as one body. The undoped stacks' and crystalline oxides' values were calculated beforehand in the DFT code, with the same PAW files. A threshold shift is the vacuum step of a blank, which is the same stack with a layer of HfO₂, less this stack's.", "check_against_measurements": "This method missed its check: for six elements, differences between mean shifts were 0.32 V off, where 0.25 was allowed and predicting no change gives 0.44. That supports a large change's direction, and not its size. The other quantities are unchecked. No measured shift was compared for Ca. No measured shift was compared for Lu.", "limits": "There is no silicon channel, gate metal or fixed charge, and the layer was put at the interface by hand. The potentials have no explicit long-range electrostatics. PET-MAD's energies favour large dipoles more than r²SCAN's do, so it probably exaggerates differences between layers. The slab's free faces can set its gap. The melt's height is fixed by an assumed volume for each oxide, which the added thickness mostly repeats.", "note": "This is one small glass. Its step scatters from glass to glass by 0.6 to 1.2 V, depending on the layer, so only the mean of many is a prediction. A state's shares are as the DFT code divides it among the atoms, and another division would give other shares.", "zero_of_the_shifts": "The blank only adds HfO₂ to HfO₂, which should shift nothing, yet its vacuum step lies 0.26 ± 0.05 V from that of the stack with no layer, for an unknown cause. So the zero of these shifts is unsure by about that much, and those from the blank were mostly more negative than the measured ones.", "threshold_shift_of_all_cells_V": {"mean": -0.442, "standard_error": 0.078, "cells": 128, "mean_from_the_stack_with_no_layer": -0.178}, "r2SCAN": {"vacuum_step_hafnia_less_silica_eV": -0.271, "slab_gap_eV": 3.851, "highest_filled_state_shares": {"O": 0.94, "Si": 0.0, "Hf": 0.05, "Ca": 0.0, "Lu": 0.01}, "lowest_empty_state_shares": {"O": 0.66, "Si": 0.18, "Hf": 0.03, "Ca": 0.03, "Lu": 0.1}, "threshold_shift_V": -1.352, "largest_force_left_eV_per_angstrom": 0.092, "dopants": {"Ca": {"effective_coordination_number": 3.81, "oxygen_bond_angstrom": 2.314, "share_of_its_oxygens_on_Si": 0.38, "share_of_its_oxygens_on_Hf": 0.75}, "Lu": {"effective_coordination_number": 4.66, "oxygen_bond_angstrom": 2.161, "share_of_its_oxygens_on_Si": 0.26, "share_of_its_oxygens_on_Hf": 0.7}}, "Si_O_Si_bridges": 44, "oxygens_on_one_Si": 8, "O_O_bonds": 0}, "structure_from_the_learned_potentials": {"cell_angstrom": [10.5, 10.5, 29.0], "elements": "O Si O Si O O O Si Si Si Si O O O O O O O Si O O O O O O O O Si Si O O O Si Si Si Si O O O O O Si O Si Si O O Si O O O Si Si Si O O Si O O O O O O O O O O Si Si O O Si O O O O Hf O Hf O Hf O O O O O O O Hf O O O O Hf O Hf Hf Hf Hf Hf O O O O O O O O Hf Hf O O O O O O O O Hf Hf O O Hf O Hf O O Hf O Hf O Hf O O Hf O Hf O Hf Hf O Hf O O O O O O Ca O O O O Lu Lu Lu Lu Lu O Lu O Ca O", "tags": "1110001101110111100011001101110100101100111100011110000000010000010000011221121111111212211212212211222212111121112221121222222221121121221211221111111111111111111", "positions_angstrom": [[9.916, 3.117, 10.175], [2.9, 10.158, 14.503], [6.225, 2.934, 9.368], [8.991, 2.382, 6.41], [5.299, 9.043, 7.309], [9.316, 6.219, 5.324], [1.66, 10.168, 10.012], [5.638, 10.368, 12.86], [4.609, 7.704, 7.892], [1.955, 8.174, 12.601], [6.705, 2.952, 12.818], [2.077, 0.56, 13.526], [9.418, 9.768, 7.671], [4.533, 10.274, 14.131], [7.083, 5.422, 9.837], [3.136, 8.064, 11.567], [4.416, 4.945, 9.714], [3.86, 3.095, 8.197], [1.38, 1.75, 6.769], [6.755, 5.609, 5.316], [1.016, 6.149, 15.383], [4.622, 7.886, 9.481], [10.026, 8.776, 5.323], [5.055, 3.831, 6.057], [1.89, 3.157, 14.285], [8.107, 1.232, 10.204], [8.08, 2.36, 7.764], [4.682, 8.218, 11.077], [0.339, 4.466, 10.411], [5.944, 3.911, 11.715], [10.437, 7.407, 7.521], [5.006, 9.813, 11.456], [5.292, 5.45, 5.99], [2.692, 6.386, 6.341], [2.642, 0.9, 9.499], [8.342, 5.941, 8.95], [5.74, 7.28, 11.765], [9.751, 5.638, 9.823], [0.071, 2.704, 6.682], [8.96, 0.892, 5.705], [1.754, 4.423, 9.593], [9.121, 2.067, 11.105], [0.811, 4.296, 11.948], [0.364, 9.966, 10.902], [9.948, 10.167, 6.173], [8.339, 5.241, 7.509], [8.464, 3.611, 5.491], [7.227, 1.736, 8.953], [6.044, 1.44, 12.784], [0.682, 9.158, 12.254], [2.802, 10.5, 16.098], [4.161, 2.634, 6.675], [5.199, 0.071, 7.824], [8.218, 5.172, 5.89], [0.951, 0.298, 6.17], [2.693, 2.35, 6.003], [10.4, 7.28, 5.891], [2.547, 5.174, 7.434], [3.906, 0.121, 8.802], [9.88, 8.94, 10.06], [8.208, 7.57, 8.79], [5.4, 6.366, 7.357], [3.919, 6.022, 5.306], [6.625, 0.3, 8.531], [1.715, 1.569, 8.332], [2.866, 1.87, 10.739], [4.995, 1.237, 6.698], [9.597, 8.398, 8.521], [3.162, 4.442, 8.762], [3.12, 7.67, 7.235], [1.366, 6.71, 5.489], [5.879, 4.324, 10.16], [8.348, 6.209, 19.449], [1.859, 9.773, 23.689], [1.86, 6.275, 23.694], [1.375, 4.422, 17.625], [4.67, 4.567, 19.259], [1.858, 2.773, 23.69], [8.311, 9.891, 17.099], [0.388, 6.202, 20.078], [3.34, 1.144, 19.733], [5.857, 2.868, 20.082], [2.886, 9.635, 19.659], [3.047, 6.01, 19.38], [3.874, 5.453, 14.797], [4.264, 4.526, 21.68], [0.576, 7.899, 17.937], [9.514, 4.531, 21.679], [3.01, 8.024, 23.265], [10.159, 0.208, 17.422], [8.284, 10.184, 19.218], [9.518, 8.023, 21.68], [6.579, 3.688, 14.218], [3.006, 1.024, 23.262], [6.785, 1.026, 21.876], [7.274, 8.034, 14.755], [0.424, 9.773, 22.16], [5.675, 6.275, 22.164], [4.2, 8.03, 19.446], [9.721, 7.77, 19.421], [9.511, 1.03, 21.677], [1.539, 4.526, 21.875], [9.55, 9.777, 23.628], [9.548, 2.778, 23.63], [5.573, 6.271, 20.007], [9.552, 6.275, 23.636], [7.044, 1.006, 17.349], [4.188, 4.965, 17.353], [1.674, 9.571, 17.976], [6.896, 6.656, 18.019], [6.789, 4.527, 21.874], [10.279, 0.922, 11.504], [0.355, 2.869, 20.076], [9.02, 8.853, 15.393], [4.26, 1.025, 21.68], [7.111, 6.275, 23.693], [4.301, 9.776, 23.638], [5.546, 9.896, 20.128], [6.66, 0.977, 19.315], [8.256, 1.026, 23.262], [8.571, 7.117, 13.47], [4.301, 6.273, 23.633], [8.26, 8.024, 23.264], [1.544, 8.025, 21.874], [3.007, 4.523, 23.264], [7.108, 2.777, 23.691], [6.791, 8.024, 21.876], [5.671, 2.776, 22.164], [7.11, 9.774, 23.69], [10.02, 1.02, 19.347], [0.248, 9.667, 19.972], [5.672, 9.774, 22.165], [8.376, 2.231, 19.375], [6.583, 9.497, 15.916], [0.421, 2.776, 22.161], [6.662, 6.412, 15.927], [8.258, 4.526, 23.263], [1.535, 1.024, 21.873], [1.489, 4.523, 19.532], [0.423, 6.276, 22.164], [3.121, 3.214, 19.624], [5.332, 4.511, 15.663], [4.266, 8.031, 21.683], [4.298, 2.775, 23.632], [8.414, 8.0, 17.797], [1.678, 1.117, 18.581], [3.126, 8.181, 17.637], [8.304, 2.715, 12.337], [7.8, 7.822, 11.534], [1.168, 6.813, 12.764], [5.65, 8.119, 18.176], [4.602, 2.65, 15.892], [2.371, 8.615, 14.147], [10.38, 7.566, 14.418], [1.645, 2.226, 12.44], [5.19, 0.66, 16.312], [2.033, 5.15, 13.839], [7.89, 4.187, 19.888], [4.668, 1.089, 18.341], [2.422, 6.251, 17.016], [6.882, 9.375, 13.178], [2.32, 2.596, 16.426], [6.554, 4.606, 18.188]]}, "structure_after_r2SCAN": {"cell_angstrom": [10.5, 10.5, 29.0], "elements": "O Si O Si O O O Si Si Si Si O O O O O O O Si O O O O O O O O Si Si O O O Si Si Si Si O O O O O Si O Si Si O O Si O O O Si Si Si O O Si O O O O O O O O O O Si Si O O Si O O O O Hf O Hf O Hf O O O O O O O Hf O O O O Hf O Hf Hf Hf Hf Hf O O O O O O O O Hf Hf O O O O O O O O Hf Hf O O Hf O Hf O O Hf O Hf O Hf O O Hf O Hf O Hf Hf O Hf O O O O O O Ca O O O O Lu Lu Lu Lu Lu O Lu O Ca O", "tags": "1110001101110111100011001101110100101100111100011110000000010000010000011221121111111212211212212211222212111121112221121222222221121121221211221111111111111111111", "positions_angstrom": [[9.988, 3.064, 10.072], [3.138, 10.07, 14.422], [6.235, 2.921, 9.35], [8.991, 2.382, 6.41], [5.299, 9.043, 7.309], [9.316, 6.219, 5.324], [1.681, 10.137, 9.975], [5.85, 10.278, 12.776], [4.609, 7.704, 7.892], [2.057, 8.157, 12.585], [6.874, 2.88, 12.775], [2.357, 0.454, 13.385], [9.418, 9.768, 7.671], [4.768, 10.148, 14.049], [7.08, 5.42, 9.83], [3.187, 8.147, 11.492], [4.422, 4.9, 9.747], [3.86, 3.095, 8.197], [1.38, 1.75, 6.769], [6.755, 5.609, 5.316], [1.285, 5.991, 15.298], [4.677, 7.836, 9.471], [10.026, 8.776, 5.323], [5.055, 3.831, 6.057], [2.041, 3.094, 14.233], [8.161, 1.207, 10.163], [8.08, 2.36, 7.764], [4.752, 8.183, 11.06], [0.351, 4.43, 10.401], [6.055, 3.841, 11.708], [10.437, 7.407, 7.521], [5.185, 9.76, 11.375], [5.292, 5.45, 5.99], [2.692, 6.386, 6.341], [2.642, 0.888, 9.491], [8.342, 5.941, 8.95], [5.725, 7.182, 11.784], [9.736, 5.614, 9.837], [0.071, 2.704, 6.682], [8.96, 0.892, 5.705], [1.761, 4.456, 9.585], [9.215, 2.024, 11.03], [0.805, 4.22, 11.932], [0.418, 9.903, 10.901], [9.948, 10.167, 6.173], [8.339, 5.241, 7.509], [8.464, 3.611, 5.491], [7.239, 1.724, 8.953], [6.255, 1.351, 12.721], [0.756, 9.11, 12.251], [3.048, 10.455, 15.998], [4.161, 2.634, 6.675], [5.199, 0.071, 7.824], [8.218, 5.172, 5.89], [0.951, 0.298, 6.17], [2.693, 2.35, 6.003], [10.4, 7.28, 5.891], [2.547, 5.174, 7.434], [3.906, 0.121, 8.802], [9.93, 8.888, 10.051], [8.208, 7.57, 8.79], [5.4, 6.366, 7.357], [3.919, 6.022, 5.306], [6.625, 0.3, 8.531], [1.715, 1.569, 8.332], [2.873, 1.875, 10.711], [4.995, 1.237, 6.698], [9.597, 8.398, 8.521], [3.162, 4.442, 8.762], [3.12, 7.67, 7.235], [1.366, 6.71, 5.489], [5.9, 4.295, 10.17], [8.659, 6.145, 19.354], [2.208, 9.698, 23.555], [2.209, 6.2, 23.559], [1.662, 4.346, 17.543], [4.994, 4.5, 19.141], [2.206, 2.697, 23.555], [8.607, 9.824, 16.974], [0.715, 6.135, 19.943], [3.635, 1.074, 19.634], [6.204, 2.796, 19.952], [3.21, 9.573, 19.556], [3.364, 5.936, 19.296], [4.148, 5.34, 14.616], [4.613, 4.45, 21.546], [0.88, 7.795, 17.783], [9.862, 4.455, 21.544], [3.358, 7.948, 23.131], [10.463, 0.117, 17.279], [8.605, 10.104, 19.083], [9.866, 7.947, 21.546], [6.832, 3.586, 14.184], [3.355, 0.948, 23.128], [7.133, 0.95, 21.742], [7.432, 7.971, 14.689], [0.772, 9.698, 22.026], [6.023, 6.199, 22.03], [4.517, 7.97, 19.33], [10.028, 7.686, 19.288], [9.859, 0.954, 21.543], [1.888, 4.45, 21.741], [9.899, 9.702, 23.494], [9.897, 2.702, 23.495], [5.908, 6.206, 19.872], [9.9, 6.199, 23.501], [7.345, 0.95, 17.23], [4.488, 4.99, 17.25], [1.968, 9.49, 17.887], [7.194, 6.588, 17.938], [7.137, 4.451, 21.74], [10.326, 0.861, 11.475], [0.695, 2.788, 19.951], [9.224, 8.748, 15.257], [4.609, 0.949, 21.545], [7.46, 6.199, 23.558], [4.65, 9.7, 23.503], [5.894, 9.81, 19.999], [6.979, 0.903, 19.197], [8.604, 0.95, 23.127], [8.663, 6.925, 13.413], [4.65, 6.197, 23.499], [8.609, 7.949, 23.129], [1.892, 7.949, 21.739], [3.355, 4.447, 23.129], [7.456, 2.701, 23.556], [7.14, 7.948, 21.741], [6.019, 2.701, 22.029], [7.458, 9.698, 23.556], [10.346, 0.948, 19.218], [0.587, 9.578, 19.814], [6.02, 9.698, 22.03], [8.714, 2.146, 19.225], [6.832, 9.466, 15.809], [0.77, 2.7, 22.026], [6.887, 6.342, 15.844], [8.607, 4.45, 23.129], [1.884, 0.949, 21.739], [1.819, 4.452, 19.441], [0.772, 6.2, 22.03], [3.457, 3.144, 19.488], [5.575, 4.47, 15.579], [4.615, 7.955, 21.548], [4.646, 2.699, 23.498], [8.708, 7.923, 17.668], [1.983, 1.049, 18.454], [3.427, 8.129, 17.53], [8.456, 2.704, 12.268], [7.834, 7.584, 11.519], [1.323, 6.756, 12.704], [5.954, 8.051, 18.052], [4.816, 2.614, 15.824], [2.554, 8.54, 14.114], [10.477, 7.304, 14.375], [1.678, 2.138, 12.454], [5.462, 0.639, 16.223], [2.279, 5.067, 13.726], [8.236, 4.104, 19.763], [4.968, 1.008, 18.249], [2.654, 6.209, 16.952], [7.093, 9.273, 13.049], [2.536, 2.508, 16.372], [6.874, 4.526, 18.079]]}, "run_times": ["melt and quench of 2 cells with the learned potential PET-MAD, 64 runs (163 atoms): 2,431 to 6,362 s each on 4 vCPUs (AMD EPYC, Intel Xeon).", "r²SCAN relaxation, 128 runs (163 atoms): 152 to 1,458 s each on 16 vCPUs (AMD EPYC, Intel Xeon).", "HSE06 single point, 4 runs (163 atoms): 861 to 1,273 s each on 16 vCPUs (AMD EPYC, Intel Xeon)."]}